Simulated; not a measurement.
{"formula": "Ca2PtSi2", "space_group": "P4/mbm", "property": "Bader charges", "method": {"name": "r²SCAN, with Bader's analysis of the density", "program": "our DFT code", "known_error": "In our tests on over 100 crystals, our DFT code's and VASP's mean charges of an element differed by 0.01 e in the median, and by about 0.3 e at most, in perchlorates, where our DFT code's match a calculation with all the electrons."}, "notes": ["A Bader charge is not an oxidation state: in a salt it's usually smaller, and in an alloy it also counts how the atoms share the space.", "Our own script averages the atoms' charges, and gives any maximum of the density on a bond between two like atoms of a non-metal or metalloid to those atoms.", "Electrons between the atoms, as in an electride, count as an atom's unless the density has a maximum there.", "The values leave out spin–orbit coupling."], "caution": "The crystal's structure or ground state is in some doubt; see the notes after the results.", "structure": {"cell": {"a": 6.508, "c": 4.671}, "sites": [["Ca", "4g", 0.173, 0.673, 0], ["Pt", "2b", 0, 0, 0.5], ["Si", "4h", 0.3662, 0.8662, 0.5]], "relaxed_in": "r²SCAN", "starting_structure": "a calculated one from the Alexandria database"}, "values": {"mean_charges_e": {"Ca": 1.32, "Pt": -1.51, "Si": -0.56}, "mean_basin_volumes_Å3": {"Ca": 13.5, "Pt": 29.2, "Si": 21.3}}, "ground_state": {"method": "r²SCAN", "program": "our DFT code", "energy_above_hull_meV_per_atom": 81, "magnetic_order": "none"}, "notes_on_the_results": {"notes": ["The remaining notes are on the crystal's structure and ground state.", "Another structure of this formula, one from OQMD in space group C2/m, lies 47 meV per atom below the crystal."]}, "run_times": {"this_property": ["Our DFT code, r²SCAN single point with Bader charges (10 atoms, 432 k-points): 29 s on 4 vCPUs (Intel Xeon)."]}}